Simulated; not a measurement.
{"formula": "CaN2", "space_group": "I4/mmm", "property": "magnetic ordering temperature, exchange couplings and magnons", "method": {"name": "r²SCAN linear response, with a classical Monte Carlo", "program": "The DFT code and UppASD 6.0.2"}, "notes": ["The spins are turned slightly, with all the electrons free to relax, and the energy is mapped on E = −Σ J e·e over pairs of unit vectors, so a positive J favours parallel spins.", "The response is on a k-mesh of 1,372 points, with 72 empty bands and a smearing of 0.1 eV.", "The Curie–Weiss temperature is much rougher than an ordering temperature, and can have the wrong sign where couplings compete."], "caution": "Some of these results are doubtful; see the notes after them.", "structure": {"cell": {"a": 3.603, "c": 5.96}, "sites": [["Ca", "2a", 0, 0, 0], ["N", "4e", 0, 0, 0.3943]], "relaxed_in": "r²SCAN", "starting_structure": "a calculated one from the Materials Project"}, "values": {"neel_temperature_K": null}, "ground_state": {"method": "r²SCAN", "program": "dft", "energy_above_hull_meV_per_atom": 0, "magnetic_order": "antiferromagnetic"}, "notes_on_the_results": {"notes": ["None of the figures below is given as a value, since its spins lie on molecules or small clusters, whose atoms turn together, and the model takes each atom for a spin of its own.", "In this calculation it is a metal. Its spins are N 0.53 μB, with what they induce around them.", "The chief couplings in meV, each with the first atom's number of such neighbours and how their spins lie: N–N +171.1 (1 at 1.26 Å, parallel), −0.6 (4 at 3.07 Å, opposed), −3.6 (4 at 3.60 Å, parallel), −3.0 (4 at 3.82 Å, parallel), −5.0 (8 at 3.92 Å, opposed), −5.3 (4 at 4.95 Å, opposed), +8.5 (2 at 5.95 Å, parallel), 0.0 (8 at 5.95 Å, opposed).", "All of one atom's couplings add up to: N +244 meV. In such a sum each counts as positive where it favours this order. The model fades them out between 7 and 14 Å, and each sum is of the faded ones, though the chief couplings are given whole. In the model, parallel spins lie 74 meV per spin above this order, with the structure held.", "In the model this order is stable against every small turn, so no spiral, canting or other order lies lower.", "In a classical Monte Carlo (UppASD) it orders at 322 K, against 945 K in mean field. Moments this small change their size as they turn, which the model leaves out, so the temperatures may be wrong by a factor of two or more. The Curie–Weiss temperature is +375 K.", "Magnons, by UppASD's linear spin-wave theory without anisotropy: their band is 1600 meV wide, and long waves travel at 190 km/s in the fastest direction and 95 in the slowest. The higher magnons would be broadened by the electrons' spin flips.", "The remaining notes are on the crystal's structure and ground state.", "Only some starts reach its moments, and DFT often gives such a metal moments that the real one lacks, so this one's may not be real.", "The ground state's bands, in r²SCAN, touch or overlap only slightly, and that functional can close a real gap."]}, "run_times": {"this_property": ["r²SCAN single point (6 atoms, 192 k-points, spin-polarised, light settings): 5 s on 4 vCPUs (AMD EPYC).", "r²SCAN single point with exchange couplings (6 atoms, 1,372 k-points, spin-polarised): 6.0 min on 16 vCPUs (AMD EPYC).", "UppASD, classical Heisenberg Monte Carlo temperature scan with the model's ground state and spin waves (4 spins and 1,210 couplings per cell, supercells of some thousands of spins): 27 s on 16 vCPUs (AMD EPYC).", "Together these used 1.7 vCPU-hours."]}}